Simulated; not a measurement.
{"formula": "Zn2SnF6", "space_group": "P-31m", "property": "Mössbauer parameters", "of": {"nucleus": "119Sn"}, "method": {"name": "r²SCAN", "program": "dft", "known_error": "In our tests its isomer shifts missed 27 measured ones by 0.12 mm/s on average, and its splittings were typically a quarter off, and too large for tin(II)."}, "notes": ["The parameters are for atoms at rest. Velocities are for the γ ray of 23.87 keV. The splitting has the sign of eQVzz, for the excited level's tabulated quadrupole moment Q of −132 mb (Stone, IAEA, INDC(NDS)-0833, 2021).", "The isomer shift is against CaSnO₃ or SnO₂, from the density at the nucleus by a straight line that is fitted to the measured shifts of 27 sites. How well it ranks similar crystals hasn't been tested.", "Spin–orbit coupling is left out, which can move the gradients at and beside Sn. In our tests it moved some heavy elements' by next to nothing, and Bi's in Bi₂Se₃ by over half.", "The remaining notes are on the crystal's structure and ground state.", "The gap of a halide in r²SCAN is typically 25 to 35% too narrow, by our tests."], "structure": {"cell": {"a": 5.332, "c": 5.109}, "sites": [["Zn", "2c", "1/3", "2/3", 0], ["Sn", "1b", 0, 0, 0.5], ["F", "6k", 0.3628, 0, 0.2165]], "relaxed_in": "r²SCAN", "starting_structure": "a calculated one from the Alexandria database"}, "values": {"sites": {"Sn": {"isomer_shift_mm_per_s": 4.59, "quadrupole_splitting_mm_per_s": 0.13, "Vzz_1e21_V_per_m2": -1.56, "asymmetry": 0, "Vzz_axis": "along c"}}}, "ground_state": {"method": "r²SCAN", "program": "dft", "energy_above_hull_meV_per_atom": 47, "magnetic_order": "none"}, "notes_on_the_results": {"notes": ["By Löwdin's projections, Sn's valence shell holds 1.95 s and 0.85 p electrons, of which the p orbital along the axis of Vzz holds 0.30 electrons, and the two across it 0.28 each on average. These counts move charge from anions to cations, so they compare only between sites with like neighbours, and to about 0.03 electron. In our tests an imbalance of under 0.2 electron followed the gradient poorly. In a few test crystals an s electron was worth about +3.6 mm/s of shift, and a p electron −0.4."]}, "run_times": {"this_property": ["r²SCAN single point with electric field gradients (9 atoms, 392 k-points): 9 s on 4 vCPUs (AMD EPYC).", "r²SCAN single point (9 atoms, 392 k-points): 11 s on 4 vCPUs (AMD EPYC).", "Together these used 80 vCPU-seconds."]}}